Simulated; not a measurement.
{"formula": "Fe5CuAl6", "space_group": "Cmmm", "property": "orbital make-up of the electronic states", "method": {"name": "r²SCAN, with Löwdin's projections of the states", "program": "our DFT code", "known_error": "In our tests on 61 crystals, our DFT code and VASP agreed within 0.05 eV on a centre and 1 point on a share nine times in ten, but another choice of orbitals often changes a share by 10 to 60% of itself, and typically moves a centre by 0.1 eV, or by 0.3 for an early metal's d and 0.7 for a metal's p."}, "notes": ["Our DFT code projects the states on free atoms' orbitals, made orthogonal by Löwdin's method, and our own script averages over energy, so counts and shares are approximate.", "A shell's centre is the mean energy of the middle 80% of its filled states, over all its element's atoms, and its marks are the means around their 10% and 90% points. Its count includes its share of the bonds, so a formally empty shell has one too.", "Energies are from the Fermi level, and states are counted down to −12 eV, or −17 for Al 3p. A shell may have gaps between its marks, so its centre is a mean and needn't be a level. Weight in a distant band can pull a mark far out, and the centre too.", "Densities of states are of both spins, and are converged to about 5%, except beside narrow peaks and in dips. Those at the Fermi level are averaged over about 0.1 eV, so beside a steep edge they take in its tail.", "The rest of the states lies in shells that aren't named, such as most elements' outer s, or in no orbital, as between the atoms. Most metals' empty p shells aren't projected on, so their neighbours' counts and shares take in part of that weight.", "The remaining notes are on the crystal's structure and ground state.", "r²SCAN puts the magnetic metals Cr, Fe and Co too low in energy beside many of their compounds, so one that has been made can seem unstable, most of all where that element is among its competing phases.", "r²SCAN can give a metal moments that are too large, or that the real one lacks, and can choose the wrong order."], "caution": "The crystal's structure or ground state is in some doubt; see the notes after the results.", "structure": {"cell": {"a": 3.724, "b": 11.256, "c": 7.302}, "sites": [["Fe", "2a", 0, 0, 0], ["Fe", "4i", 0, 0.3331, 0], ["Fe", "4j", 0, 0.3349, 0.5], ["Cu", "2d", 0, 0, 0.5], ["Al", "4l", 0, 0.5, 0.2514], ["Al", "8n", 0, 0.1667, 0.2548]], "relaxed_in": "r²SCAN", "starting_structure": "a calculated one from the Alexandria database"}, "values": {"filled_shells": {"Fe 3d": {"electrons_per_atom": 6.9, "centre_eV": -2.68, "lower_mark_eV": -4.6, "upper_mark_eV": -0.8}, "Cu 3d": {"electrons_per_atom": 9.7, "centre_eV": -4.01, "lower_mark_eV": -5.0, "upper_mark_eV": -2.6}, "Al 3p": {"electrons_per_atom": 2.5, "centre_eV": -4.26, "lower_mark_eV": -8.3, "upper_mark_eV": -1.1}}, "states_at_the_fermi_level_per_eV_per_atom": 0.28, "mean_states_per_eV_per_atom_in_ranges_from_the_fermi_level": {"−1.5 to 0 eV": 0.54, "−0.3 to 0 eV": 0.39, "0 to 0.3 eV": 0.23, "0 to 1.5 eV": 0.66}, "shares_at_the_fermi_level_percent": {"Fe 3d": 72, "Al 3p": 17, "Cu 3d": 1, "the rest": 10}, "states_at_the_fermi_level_per_eV_per_atom_of_its_element": {"Fe 3d": 0.48, "Cu 3d": 0.041, "Al 3p": 0.095}}, "ground_state": {"method": "r²SCAN", "program": "our DFT code", "energy_above_hull_meV_per_atom": 21, "magnetic_order": "ferrimagnetic"}, "notes_on_the_results": {"notes": ["Within 1.5 eV of the Fermi level the density of states, per eV and atom and averaged over about 0.1 eV, is highest (0.94) at +1.10 eV. Within 1.5 eV of the Fermi level it is lowest (0.21) at +0.15 eV.", "The remaining notes are on the crystal's structure and ground state.", "The crystal's relaxation moved far from the starting structure."]}, "run_times": {"this_property": ["Our DFT code, r²SCAN single point with density of states (12 atoms, 500 k-points, 3,249-point k-mesh for the density of states, spin-polarised): 72 s on 16 vCPUs (AMD EPYC)."]}}